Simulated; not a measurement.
{"formula": "Fe(CF3SO3)2·6H2O", "space_group": "P-1", "property": "orbital make-up of the electronic states", "method": {"name": "r²SCAN+U+rVV10 (U = 2.5 eV on Fe), with Löwdin's projections of the states", "program": "our DFT code", "known_error": "In our tests on eleven compounds of Cr to Ni, VASP's U, which acts on other orbitals than our DFT code's, gave the d states 1 to 9 points more of the valence edge, in one made the lowest empty state another band's, and moved the d states' centre up by up to 0.4 eV and the anion's p down by up to 0.6 in the five where those were compared, while another choice of orbitals often changes a share by 10 to 60% of itself."}, "notes": ["Our DFT code projects the states on free atoms' orbitals, made orthogonal by Löwdin's method, and our own script averages over energy, so counts and shares are approximate.", "A shell's centre is the mean energy of the middle 80% of its filled states, over all its element's atoms, and its marks are the means around their 10% and 90% points. Its count includes its share of the bonds, so a formally empty shell has one too.", "Energies are from the valence-band top, and states are counted down to −12 eV. A shell may have gaps between its marks, so its centre is a mean and needn't be a level. Weight in a distant band can pull a mark far out, and the centre too.", "The U lowers the filled states of the shell that it acts on and raises the empty ones, so these figures depend on its size.", "The shares of the highest filled and the lowest empty state are means over any states that are degenerate with them. Those within 0.3 eV can differ, since a flatter band nearby can outweigh that state.", "The rest of the states lies in shells that aren't named, such as most elements' outer s, or in no orbital, as between the atoms. Most metals' empty p shells aren't projected on, so their neighbours' counts and shares take in part of that weight.", "The remaining notes are on the crystal's structure and ground state.", "In our tests on oxides, the gap in r²SCAN with a U missed measured ones by 0.5 eV on average, and was about as often too wide as too narrow.", "r²SCAN+U+rVV10 can choose the wrong magnetic order, or give one to a crystal that really has none.", "With a U, an order of the d orbitals can distort a crystal far more than it really does."], "caution": "Some of these results are doubtful; see the notes after them.", "structure": {"cell": {"a": 6.47, "b": 6.602, "c": 9.273, "alpha": 74.31, "beta": 69.9, "gamma": 88.3}, "sites": [["Fe", "1a", 0, 0, 0], ["H", "2i", 0.0935, 0.4171, 0.8253], ["H", "2i", 0.1215, 0.814, 0.7714], ["H", "2i", 0.1343, 0.1776, 0.1803], ["H", "2i", 0.1368, 0.6543, 0.1739], ["H", "2i", 0.437, 0.9137, 0.8962], ["H", "2i", 0.4423, 0.1603, 0.8452], ["C", "2i", 0.2729, 0.237, 0.4565], ["S", "2i", 0.4468, 0.3991, 0.2564], ["O", "2i", 0.0006, 0.9035, 0.8007], ["O", "2i", 0.0361, 0.6801, 0.1144], ["O", "2i", 0.3287, 0.6187, 0.7438], ["O", "2i", 0.3458, 0.0328, 0.9058], ["O", "2i", 0.3685, 0.6096, 0.2485], ["O", "2i", 0.3972, 0.2992, 0.1484], ["F", "2i", 0.0613, 0.2695, 0.4779], ["F", "2i", 0.3039, 0.0341, 0.4658], ["F", "2i", 0.3254, 0.2878, 0.5694]], "relaxed_in": "r²SCAN+U+rVV10 (U = 2.5 eV on Fe)", "starting_structure": "a measured one from the Crystallography Open Database"}, "values": {"filled_shells": {"Fe 3d": {"electrons_per_atom": 6.2, "centre_eV": -3.0, "lower_mark_eV": -6.3, "upper_mark_eV": -0.2}, "H 1s": {"electrons_per_atom": 0.3, "centre_eV": -8.97, "lower_mark_eV": -10.0, "upper_mark_eV": -6.3}, "C 2p": {"electrons_per_atom": 1.2, "centre_eV": -9.41, "lower_mark_eV": -10.9, "upper_mark_eV": -3.3}, "S 3p": {"electrons_per_atom": 1.3, "centre_eV": -7.91, "lower_mark_eV": -10.1, "upper_mark_eV": -6.1}, "O 2p": {"electrons_per_atom": 4.9, "centre_eV": -5.42, "lower_mark_eV": -9.2, "upper_mark_eV": -3.0}, "F 2p": {"electrons_per_atom": 4.9, "centre_eV": -7.28, "lower_mark_eV": -10.8, "upper_mark_eV": -5.4}}, "shares_within_0.3_eV_of_the_valence_band_top_percent": {"Fe 3d": 97, "O 2p": 1, "H 1s": 1, "the rest": 1}, "shares_within_0.3_eV_of_the_conduction_band_bottom_percent": {"Fe 3d": 95, "O 2p": 2, "H 1s": 1, "the rest": 2}, "shares_of_the_highest_filled_state_percent": {"Fe 3d": 97, "O 2p": 2, "H 1s": 1, "the rest": 1}, "shares_of_the_lowest_empty_state_percent": {"Fe 3d": 94, "O 2p": 2, "H 1s": 2, "the rest": 3}, "other_spins_edge_below_the_valence_band_top_eV": 1.42, "other_spins_edge_above_the_conduction_band_bottom_eV": 0.23, "top_and_bottom_have_opposite_spins": false}, "ground_state": {"method": "r²SCAN+U+rVV10", "program": "our DFT code", "energy_above_hull_meV_per_atom": 122, "magnetic_order": "ferromagnetic", "kind_of_order_is_decided_in_this_method": false}, "notes_on_the_results": {"notes": ["What a shell has below the lowest energy that is counted, as in the 2s bands of N, O and F, is left out, so its count can be short. That limit may run through a band here, so the marks and centres of C 2p, S 3p and F 2p may depend on it.", "The remaining notes are on the crystal's structure and ground state.", "Its volume ends 13% smaller than in the measured structure from which it began. The calculation leaves out thermal and zero-point expansion.", "The crystal's relaxation began in space group C2/m with 35 atoms in the primitive cell, and didn't keep that symmetry.", "The magnetic order is undecided, since the lowest states are too close to rank with confidence.", "The electrons with a U may settle in several states, and this is the lowest that a search found in this cell."]}, "run_times": {"this_property": ["Our DFT code, r²SCAN+U+rVV10 single point with density of states (70 atoms, 3×3×3 k-mesh, 294-point k-mesh for the density of states, spin-polarised): 17 min on 16 vCPUs (Intel Xeon)."]}}